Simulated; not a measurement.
{"formula": "Pu2RhCu3", "space_group": "R-3m", "property": "orbital make-up of the electronic states", "method": {"name": "r²SCAN, with Löwdin's projections of the states", "program": "our DFT code", "known_error": "In our tests on 61 crystals, our DFT code and VASP agreed within 0.05 eV on a centre and 1 point on a share nine times in ten, but another choice of orbitals often changes a share by 10 to 60% of itself, and typically moves a centre by 0.1 eV, or by 0.3 for an early metal's d and 0.7 for a metal's p."}, "notes": ["Our DFT code projects the states on free atoms' orbitals, made orthogonal by Löwdin's method, and our own script averages over energy, so counts and shares are approximate.", "A shell's centre is the mean energy of the middle 80% of its filled states, over all its element's atoms, and its marks are the means around their 10% and 90% points. Its count includes its share of the bonds, so a formally empty shell has one too.", "Energies are from the Fermi level, and states are counted down to −12 eV, or −17 for Pu 6d. A shell may have gaps between its marks, so its centre is a mean and needn't be a level. Weight in a distant band can pull a mark far out, and the centre too.", "In reality the 5f states of Pu are much changed by spin–orbit coupling and by correlation, which are left out, so their figures are only a rough guide.", "Densities of states are of both spins, and are converged to about 5%, except beside narrow peaks and in dips. Those at the Fermi level are averaged over about 0.1 eV, so beside a steep edge they take in its tail.", "The rest of the states lies in shells that aren't named, such as most elements' outer s, or in no orbital, as between the atoms. Most metals' empty p shells aren't projected on, so their neighbours' counts and shares take in part of that weight.", "The d shell of Pu is wide enough to take in part of the neighbours' states, so its weight in the filled states and at the Fermi level can be too high.", "The remaining notes are on the crystal's structure and ground state.", "One compound that might be among its lowest competing phases, Pu₃₁Rh₂₀ (space group I4/mcm, with 102 atoms in its primitive cell), went uncalculated, so the energy above the hull may be too low.", "A partly filled 5f shell has several states in r²SCAN, and a calculation can end in one that is up to 0.1 eV per atom above the lowest, with another gap and another ranking of the magnetic orders. In our tests, r²SCAN's volumes for metals with moments on plutonium ran from 6% too small to 10% too large.", "The ground state's moments on plutonium are the spins alone, without the orbital moments that spin–orbit coupling brings. The real moments on plutonium, and their order, may be quite different, and in many such metals they vanish.", "DFT can miss strong correlation in the 5f bands of plutonium, so the real states at the Fermi level may be quite different.", "r²SCAN can give a metal moments that are too large, or that the real one lacks, and can choose the wrong order."], "caution": "The crystal's structure or ground state is in some doubt; see the notes after the results.", "values": {"filled_shells": {"Pu 6d": {"electrons_per_atom": 2.5, "centre_eV": -2.95, "lower_mark_eV": -5.3, "upper_mark_eV": -0.5}, "Pu 5f": {"electrons_per_atom": 5.5, "centre_eV": -0.97, "lower_mark_eV": -2.3, "upper_mark_eV": -0.2}, "Rh 4d": {"electrons_per_atom": 8.3, "centre_eV": -2.83, "lower_mark_eV": -4.5, "upper_mark_eV": -1.3}, "Cu 3d": {"electrons_per_atom": 9.7, "centre_eV": -3.34, "lower_mark_eV": -4.3, "upper_mark_eV": -2.2}}, "states_at_the_fermi_level_per_eV_per_atom": 0.81, "mean_states_per_eV_per_atom_in_ranges_from_the_fermi_level": {"−1.5 to 0 eV": 1.47, "−0.3 to 0 eV": 1.14, "0 to 0.3 eV": 0.93, "0 to 1.5 eV": 0.97}, "shares_at_the_fermi_level_percent": {"Pu 5f": 59, "Pu 6d": 19, "Rh 4d": 6, "Cu 3d": 6, "the rest": 10}, "states_at_the_fermi_level_per_eV_per_atom_of_its_element": {"Pu 6d": 0.47, "Pu 5f": 1.43, "Rh 4d": 0.31, "Cu 3d": 0.097}}, "structure": {"cell": {"a": 5.093, "c": 13.361}, "sites": [["Pu", "6c", 0, 0, 0.3735], ["Rh", "3a", 0, 0, 0], ["Cu", "9d", 0.5, 0, 0.5]], "relaxed_in": "r²SCAN", "starting_structure": "a calculated one from the Alexandria database"}, "ground_state": {"method": "r²SCAN", "program": "our DFT code", "energy_above_hull_meV_per_atom": 7, "magnetic_order": "antiferromagnetic"}, "notes_on_the_results": {"notes": ["Within 1.5 eV of the Fermi level the density of states, per eV and atom and averaged over about 0.1 eV, is highest (2.03) at −1.10 eV. It stays above half of that from −1.63 to −0.12 eV, which reaches beyond those 1.5 eV. Within 1.5 eV of the Fermi level it is lowest (0.60) at the upper end of that range.", "The remaining notes are on the crystal's structure and ground state.", "Spin–orbit coupling takes the ground state's density of states at the Fermi level from 0.81 to 1.02 per eV per atom. So large a change may come from a sharp peak, and is then unreliable."]}, "run_times": {"this_property": ["Our DFT code, r²SCAN single point with density of states (12 atoms, 245 k-points, 1,521-point k-mesh for the density of states, spin-polarised): 90 s on 16 vCPUs (Intel Xeon)."]}}